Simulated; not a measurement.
{"formula": "Al2O3", "space_group": "R-3c", "property": "point defect", "of": {"defect": "O vacancy"}, "method": {"name": "DD-RSH-CAM supercell at one k-point, with the atoms relaxed from where r²SCAN left them after a search in PBEsol, and corrected for its size, with r²SCAN's changes of energy in a larger supercell of 190 atoms", "program": "VASP 6.6.1, with our DFT code for the band gap and the permittivities, and pydefect 0.10.1 for the correction", "known_error": "Seven anion vacancies' levels were 0.2 eV from measured ones on average; those tests had no larger supercell and no relaxation in the hybrid."}, "notes": ["Charges from +2 to −4 were calculated, in a supercell of 80 atoms whose images lie 9.5 Å apart. There, at one mean-value k-point, away from Γ, VASP relaxed 16 defect structures with PBEsol, and then, with r²SCAN, the best at each charge that the defect held. A relaxation stops, often at its first step in the second functional, once it is predicted to gain under 4 meV more in the first or 8 meV in the second, and that gain is counted. One that runs out of steps may have up to 50 meV left. The size correction (after Kumagai and Oba) uses a static permittivity of 9.3 to 11.3 by axis.", "The remaining notes are on the crystal's structure and ground state.", "The gap in r²SCAN is typically 20 to 30% too narrow, by our tests."], "caution": "Some of these results are doubtful; see the notes after them.", "structure": {"cell": {"a": 4.759, "c": 12.995}, "sites": [["Al", "12c", 0, 0, 0.1481], ["O", "18e", 0.3064, 0, 0.25]], "relaxed_in": "r²SCAN", "starting_structure": "a measured one from the Crystallography Open Database"}, "values": {"stable_charges": null, "transition_levels": null}, "ground_state": {"method": "r²SCAN", "program": "our DFT code", "energy_above_hull_meV_per_atom": 0, "magnetic_order": "none"}, "notes_on_the_results": {"notes": ["VASP then relaxed the perfect cell and seven of the defect's structures in DD-RSH-CAM, on the same lattice. The perfect cell's atoms hardly moved. The valence-band top is the perfect cell's highest level, moved by r²SCAN's step from its k-point to the true top. The gap of 10.05 eV is DD-RSH-CAM's by our DFT code on r²SCAN's structure, less the 0.01 eV by which relaxing narrowed it at the cell's k-point. DD-RSH-CAM's share of exact exchange falls from 100% at short range to 33% at long range, which is the inverse of the crystal's electronic permittivity, and is half way between at 0.3 Å.", "With r²SCAN, VASP also relaxed the states that are stable or nearly so in a larger supercell, of 190 atoms whose images lie 12.7 Å apart, and corrected them likewise. That changed their energies by −0.04 eV at +2, −0.02 eV at +1, −0.02 eV at 0, −0.01 eV at −1 and −0.06 eV at −2. DD-RSH-CAM wasn't run in that cell, and its energies at those charges are given the same changes.", "Its levels in DD-RSH-CAM aren't settled, since not every run finished soundly.", "Counting from the valence-band top, the study from r²SCAN's energies, in HSE06's gap of 8.1 eV, has (+2/+1) at 3.48 eV; (+1/0) at 4.18 eV; (0/−1) at 8.01 eV. That puts (+2/+1) 4.61 eV, (+1/0) 3.91 eV and (0/−1) 0.08 eV below HSE06's conduction-band bottom.", "These further numbers aren't settled. By DD-RSH-CAM's own states, at +2, +1, 0, −1, −2 and −4, (+2/+1) lies 4.89 eV above the valence-band top, (+1/0) lies 4.54 eV below the conduction-band bottom, (0/−2) lies 0.79 eV below the conduction-band bottom and (−2/−4) lies 0.60 eV below the conduction-band bottom."]}, "run_times": {"this_property": ["Our DFT code, r²SCAN DFPT permittivity and Born charges with their ground state (10 atoms, 100 k-points, 100-point k-mesh for the density and further k-points of its own for the field's response): 6 s on 4 vCPUs (AMD EPYC 9R45).", "Our DFT code, RPA@r²SCAN dielectric matrix at one q-point with its ground state (10 atoms, 9 k-points, 763 empty bands, 150 eV screening cutoff): 12 s on 4 vCPUs (Intel Xeon).", "Our DFT code, DD-RSH-CAM single point (10 atoms, 4×4×4 k-mesh): 7 s on 16 vCPUs (AMD EPYC).", "Our DFT code, DD-RSH-CAM's screened stand-in single point with band energies (10 atoms, 4×4×4 k-mesh, bands at 1 k-point): 6 s on 16 vCPUs (AMD EPYC).", "Our DFT code, r²SCAN single point (10 atoms, 100 k-points): 6 s on 4 vCPUs (Intel Xeon).", "Our DFT code, HSE06 single point with band energies (10 atoms, 4×4×4 k-mesh, bands at 1 k-point): 9 s on 16 vCPUs (AMD EPYC).", "Our DFT code, r²SCAN single point with band energies (10 atoms, 6×6×6 k-mesh, bands at 4 k-points): 5 s on 4 vCPUs (Intel Xeon).", "Our DFT code, r²SCAN DFPT Γ-point phonons, permittivity and Born charges with their ground state (10 atoms, 100 k-points, 100-point k-mesh for the density and further k-points of its own for the field's response): 9 s on 16 vCPUs (AMD EPYC).", "pydefect, finite-size charge corrections, 29 runs: 2 to 3 s each on 4 vCPUs, summing to 72 s.", "Its runs, timed or not, include those on the perfect crystal, and the semilocal search for the defect's structures."]}}